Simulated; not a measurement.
{"title": "GeH₄(g) + Cl* → GeH₃* + HCl(g), at a surface Ge atom next to Si on Cl-covered Si(001)-2×1", "sort": "exchange with a surface group", "process": "epitaxy on Si from the vapour, or its doping, pretreatment or contamination", "equation": "GeH₄(g) + Cl* → GeH₃* + HCl(g)", "surface": "Cl-covered Si(001)-2×1: rows of dimers, eight to a cell. Each dangling bond bears Cl. The site is the two atoms of one dimer (Ge and Si), which each bear Cl. The step takes place at the first of those two atoms. In the equation, * marks a group on the surface.", "molecules": ["germane"], "series": [{"series": "exchange with a surface group, as the reaction changes (crystal: Si; face: (001)-2×1; cover of the other sites: Cl; at a surface Ge atom next to Si)", "what_changes": "the reaction", "here": "GeH₄(g) + Cl* → GeH₃* + HCl(g)"}, {"series": "exchange with a surface group, as the site's atoms change (reaction: GeH₄(g) + Cl* → GeH₃* + HCl(g); crystal: Si; face: (001)-2×1; cover of the other sites: Cl)", "what_changes": "the site's atoms", "here": "at a surface Ge atom next to Si"}], "method": {"slab": "The slab has 7 atomic layers, and was built at the bulk's r²SCAN+rVV10 lattice constants. Its lowest two layers are held, as is the underside's ending of H. The top's reconstruction and cover were chosen, and weren't tested against others. For this record DFT relaxed all but the 64 held atoms of the slab's 160 (GeSi₁₁₁H₃₂Cl₁₆), in a periodic cell of 15.37 by 15.37 Å at 90° (2.36 nm²) that is 27.5 Å high.", "dft": "Plane-wave PAW DFT in our DFT code, with a cutoff of 510 eV (around which the plane waves fade out), the single k-point (0.25, 0.25), Gaussian smearing of 0.02 eV and a dipole correction. Each gas is one molecule in a box, at the same cutoff. Structures were converged on r²SCAN+rVV10's own forces, to 0.03 eV/Å unless a doubt says otherwise, by our optimiser, in which a learned potential only chooses the next point. Each energy is then a single point with a search for lower electronic states, magnetic ones included. The values in HSE06-D3(BJ), rev-vdW-DF2, RPBE and ωB97M-V are such single points on r²SCAN+rVV10's structures, and not those methods' own minima or saddles. RPBE has no dispersion term, so can put a state that dispersion binds, as it does a large adsorbed molecule, far too high.", "search": "Paths were searched with the potential PET-MAD (PET-MAD-S 1.6, learned from r²SCAN without spin), with D3(BJ) added. From 1 choice of reacting atoms it relaxed 100 poses with the bonds half made, tried to climb from 6 of them to saddles, and drove the bonds from 10 other starts, and found 15 paths, repeats included. 2 of the lowest paths were then tried in DFT. The record gives one that runs downhill from the gas if there is one, and otherwise the lowest, preferring those without side reactions. Each saddle has a negative curvature in DFT, and was followed down on both sides. A lower path, or another reaction altogether, may exist. Any barrier between the gas and the path's start wasn't searched for in DFT.", "zero_point_terms": "They are harmonic, from the vibrations of 10 atoms at and around the reacting bonds, with all the others held. Each is for r²SCAN+rVV10's own states, and needn't suit a method whose value is between others.", "warnings": "The optimiser's points go through the program's interface for dynamics, which can warn of a trajectory's energy whenever the search jumps to an unrelated structure. A real change of electronic state at a given structure shows against its single point, and is then listed as a doubt."}, "known_errors": ["This sort of step hasn't been checked against measurements. Where 17 of our saddles' energies from the gas were set against experiments, mostly for small molecules on silicon and metals, r²SCAN+rVV10 was off by 0.38 eV on average (70% of their mean size), and too low in 16. On the same structures the error was 0.30 eV (55%) in rev-vdW-DF2, 0.28 eV (51%) in RPBE.", "In 94 random steps of this kind, a second search with two to four times the tries found a path more than 0.1 eV lower, or one with no barrier, in 6, where barriers averaged 1.0 eV. Six slower ones hadn't ended, and neither search can find a mechanism that wasn't among its routes.", "On our structures, mostly of non-metals, VASP's single points repeated 133 of r²SCAN+rVV10's barriers to 0.008 eV on average (1% of their mean size), and 159 reaction energies to 0.012 eV (1%). A finer k-mesh moved such values by under 0.01 eV on average (under 1%), and by 0.17 eV at most.", "Energies are electronic ones, extrapolated to no smearing, with no zero-point, thermal or entropy terms and no spin–orbit coupling. They hold for this slab and coverage, and the slab's size wasn't varied for this case."], "doubts": ["Some of these results are doubtful; see the notes after them."], "reacting_bonds": {"site_and_mechanism": "the two bonds swap partners", "bonds_to_form": ["Ge161–Ge11", "H162–Cl159"], "bonds_to_break": ["Ge161–H162", "Ge11–Cl159"]}, "outcome": "Two saddles were found on the path.", "values": [{"quantity": "barrier", "definition": "The energy of saddle 2 less that of the path's start. It's the path's largest rise from a minimum to a later saddle.", "eV": {"r²SCAN+rVV10": 1.51, "HSE06-D3(BJ)": 1.48, "rev-vdW-DF2": 1.4, "RPBE": 2.16, "ωB97M-V": 1.6}, "agreement": "The slab's 4 methods with dispersion span 0.20 eV, or 13% of r²SCAN+rVV10's value.", "zero_point_term_to_add_eV": {"r²SCAN+rVV10": -0.06}}, {"quantity": "saddle's energy from the gas", "definition": "The energy of saddle 2 less that of the reactants apart. It's negative where the saddle lies below the gas's level.", "eV": {"r²SCAN+rVV10": 1.37, "HSE06-D3(BJ)": 1.29, "rev-vdW-DF2": 1.27, "RPBE": 2.25, "ωB97M-V": 1.44}, "agreement": "The slab's 4 methods with dispersion agree on the sign, and span 0.17 eV, or 12% of r²SCAN+rVV10's value. RPBE, without dispersion, has the same sign as r²SCAN+rVV10.", "zero_point_term_to_add_eV": {"r²SCAN+rVV10": -0.03}}, {"quantity": "reverse barrier", "definition": "The energy of saddle 2 less that of the path's end. It's the largest such rise on the way back from the path's end.", "eV": {"r²SCAN+rVV10": 1.16, "HSE06-D3(BJ)": 1.21, "rev-vdW-DF2": 1.03, "RPBE": 1.11, "ωB97M-V": 1.33}, "agreement": "The slab's 4 methods with dispersion span 0.30 eV, or 26% of r²SCAN+rVV10's value.", "zero_point_term_to_add_eV": {"r²SCAN+rVV10": -0.08}}, {"quantity": "largest rise", "definition": "Each method's own largest rise from one state to a later one, between the reactants and the products, among the states that it calculated. In r²SCAN+rVV10 it's from the path's start to saddle 2.", "eV": {"r²SCAN+rVV10": 1.51, "HSE06-D3(BJ)": 1.48, "rev-vdW-DF2": 1.4, "RPBE": 2.25, "ωB97M-V": 1.6}, "agreement": "The slab's 4 methods with dispersion span 0.20 eV, or 13% of r²SCAN+rVV10's value.", "zero_point_term_to_add_eV": {"r²SCAN+rVV10": -0.06}}, {"quantity": "adsorption energy", "definition": "The energy of the path's start less that of the reactants apart. It's negative where the gas binds, before it reacts. Only places near the reacting sites were searched.", "eV": {"r²SCAN+rVV10": -0.14, "HSE06-D3(BJ)": -0.19, "rev-vdW-DF2": -0.13, "RPBE": 0.09, "ωB97M-V": -0.16}, "agreement": "The slab's 4 methods with dispersion agree on the sign, and span 0.06 eV, or 43% of r²SCAN+rVV10's value. RPBE, without dispersion, has the opposite sign to r²SCAN+rVV10.", "zero_point_term_to_add_eV": {"r²SCAN+rVV10": 0.03}}, {"quantity": "reaction energy", "definition": "The energy of the products apart less that of the reactants apart. It's negative where the step releases energy. The surface after was relaxed from this path's end, and may not be in its lowest form.", "eV": {"r²SCAN+rVV10": 0.09, "HSE06-D3(BJ)": -0.04, "rev-vdW-DF2": 0.07, "RPBE": 0.22, "ωB97M-V": 0.02}, "agreement": "The slab's 4 methods with dispersion disagree on the sign, and span 0.13 eV. RPBE, without dispersion, has the same sign as r²SCAN+rVV10.", "zero_point_term_to_add_eV": {"r²SCAN+rVV10": -0.01}}, {"quantity": "reaction energy before anything leaves", "definition": "The energy of the path's end less that of the reactants apart.", "eV": {"r²SCAN+rVV10": 0.21, "HSE06-D3(BJ)": 0.09, "rev-vdW-DF2": 0.24, "RPBE": 1.14, "ωB97M-V": 0.11}, "agreement": "The slab's 4 methods with dispersion agree on the sign, and span 0.15 eV, or 71% of r²SCAN+rVV10's value. RPBE, without dispersion, has the same sign as r²SCAN+rVV10.", "zero_point_term_to_add_eV": {"r²SCAN+rVV10": 0.05}}, {"quantity": "desorption energy of what leaves", "definition": "The energy of the products apart less that of the path's end. It includes the surface's relaxation afterwards, and no barrier to it was searched for.", "eV": {"r²SCAN+rVV10": -0.12, "HSE06-D3(BJ)": -0.13, "rev-vdW-DF2": -0.17, "RPBE": -0.92, "ωB97M-V": -0.09}, "agreement": "The slab's 4 methods with dispersion agree on the sign, and span 0.08 eV, or 67% of r²SCAN+rVV10's value. RPBE, without dispersion, has the same sign as r²SCAN+rVV10.", "zero_point_term_to_add_eV": {"r²SCAN+rVV10": -0.06}}], "rate_constants": {"about": "log₁₀ of rates in s⁻¹ over one saddle at one site, by harmonic transition-state theory. Each takes its method's energies, and r²SCAN+rVV10's quantum vibrations of the atoms that the zero-point terms cover, with those under 50 cm⁻¹ raised to that. The spread is that of the methods with dispersion. It isn't the whole error, since tunnelling, other paths, anharmonic motion and the other atoms' entropy are left out. None is given where a barrier is too low for the theory, or from a molecule that the method binds by under 3kT. They haven't been checked against measurements, and aren't rates of growth or etching.", "tables": [{"of": "From the gas over saddle 2. It's for a free site and an ideal gas at 1 Torr, and holds while adsorbed molecules mostly desorb again. None is given where they would mostly fill the site.", "rates": [{"celsius": 400, "log10_per_second": {"r²SCAN+rVV10": -7.6, "HSE06-D3(BJ)": -7.0, "rev-vdW-DF2": -6.8, "RPBE": -14.1, "ωB97M-V": -8.0}, "spread_in_decades": 1.2}, {"celsius": 600, "log10_per_second": {"r²SCAN+rVV10": -5.1, "HSE06-D3(BJ)": -4.6, "rev-vdW-DF2": -4.5, "RPBE": -10.1, "ωB97M-V": -5.4}, "spread_in_decades": 0.9}, {"celsius": 800, "log10_per_second": {"r²SCAN+rVV10": -3.5, "HSE06-D3(BJ)": -3.1, "rev-vdW-DF2": -3.0, "RPBE": -7.6, "ωB97M-V": -3.8}, "spread_in_decades": 0.8}, {"celsius": 1000, "log10_per_second": {"r²SCAN+rVV10": -2.3, "HSE06-D3(BJ)": -2.0, "rev-vdW-DF2": -1.9, "RPBE": -5.8, "ωB97M-V": -2.6}, "spread_in_decades": 0.7}]}]}, "states": {"about": "All of these are r²SCAN+rVV10's, unless a key names another method. An atom's number is its place in the cell, and a bonded neighbour is any atom within about 1.3 times the sum of the covalent radii, which at a saddle can be a mere contact. Energies count from the surface before the step, with any arriving gas far away. An imaginary wavenumber is from DFT's curvature along a direction that the optimiser's model gave, so its size is a lower limit. Stiff vibrations are the harmonic ones above 1300 cm⁻¹, of the atoms around the reacting bonds alone. Bader's charges are left out where their basins were doubtful, and on a slab with covalent bonds between like atoms, where their signs can mislead. Löwdin's are on another scale, and are too positive by the electrons that their orbitals miss, as their mean shows. A slab's gap and edges are those of the whole thin slab at its k-points, surface states and underside included, so they aren't the material's own. Those points omit Γ, so they can overstate even the slab's gap, and serve only to compare states. Where a molecule has no bound empty level, its LUMO is a state of its box. The dipole is the whole cell's, and is positive where its positive end is on top.", "in_order": [{"state": "the surface before the step", "is": "a minimum", "lengths_Å": {"Ge11–Cl159": 2.16}, "bonded_neighbours_Å": {"Ge11": "Cl159 2.16, Si23 2.40, Si27 2.40, Si12 2.46", "Cl159": "Ge11 2.16"}, "loewdin_charges_e": {"Ge11": 0.25, "Cl159": -0.22, "mean of all atoms": 0.04}, "gap_eV": {"r²SCAN+rVV10": 1.84, "HSE06-D3(BJ)": 2.31}, "band_edges_from_the_vacuum_eV": {"r²SCAN+rVV10": {"highest_filled": -6.41, "lowest_empty": -4.57}, "HSE06-D3(BJ)": {"highest_filled": -6.75, "lowest_empty": -4.44}}, "dipole_e_Å": -1.24}, {"state": "the arriving gas", "is": "a molecule of GeH₄", "lengths_Å": {"Ge161–H162": 1.52}, "stiff_vibrations_per_cm": [2165, 2175, 2176, 2176], "bonded_neighbours_Å": {"Ge161": "H162 1.52, H165 1.52, H164 1.52, H163 1.52", "H162": "Ge161 1.52"}, "loewdin_charges_e": {"Ge161": 0.39, "H162": -0.04, "mean of all atoms": 0.04}, "homo_lumo_gap_eV": {"r²SCAN+rVV10": 8.5, "HSE06-D3(BJ)": 8.66}}, {"state": "the path's start", "is": "a minimum", "energy_eV": -0.14, "lengths_Å": {"Ge161–Ge11": 5.3, "H162–Cl159": 3.59, "Ge161–H162": 1.52, "Ge11–Cl159": 2.17}, "stiff_vibrations_per_cm": [2154, 2163, 2168, 2183], "bonded_neighbours_Å": {"Ge11": "Cl159 2.17, Si23 2.40, Si27 2.40, Si12 2.46", "Cl159": "Ge11 2.17", "Ge161": "H162 1.52, H165 1.52, H164 1.52, H163 1.52", "H162": "Ge161 1.52"}, "loewdin_charges_e": {"Ge11": 0.25, "Cl159": -0.22, "Ge161": 0.37, "H162": -0.05, "mean of all atoms": 0.04}, "gap_eV": {"r²SCAN+rVV10": 1.84, "HSE06-D3(BJ)": 2.31}, "dipole_e_Å": -1.27}, {"state": "saddle 1", "is": "a saddle", "energy_eV": 1.09, "lengths_Å": {"Ge161–Ge11": 3.38, "H162–Cl159": 2.96, "Ge161–H162": 1.6, "Ge11–Cl159": 2.85}, "angles_deg": {"H162–Ge161–Ge11": 13, "Cl159–Ge11–Ge161": 65, "Ge161–H162–Cl159": 90, "Ge11–Cl159–H162": 37}, "imaginary_wavenumber_per_cm": 106, "stiff_vibrations_per_cm": [1793, 2168, 2206, 2223], "bonded_neighbours_Å": {"Ge11": "H162 1.85, Si23 2.35, Si27 2.37, Si12 2.45", "Cl159": "Si23 2.62", "Ge161": "H164 1.51, H165 1.51, H163 1.52, H162 1.60", "H162": "Ge161 1.60, Ge11 1.85"}, "loewdin_charges_e": {"Ge11": 0.22, "Cl159": -0.45, "Ge161": 0.53, "H162": -0.09, "mean of all atoms": 0.04}, "gap_eV": {"r²SCAN+rVV10": 1.37, "HSE06-D3(BJ)": 1.85}, "dipole_e_Å": -0.81, "other_bonds_since_the_reactants": "Si23–Cl159 formed"}, {"state": "intermediate 1", "is": "a minimum", "energy_eV": 0.95, "lengths_Å": {"Ge161–Ge11": 3.38, "H162–Cl159": 3.21, "Ge161–H162": 1.6, "Ge11–Cl159": 3.33}, "other_bonds_since_the_reactants": "Ge11–H162 and Si23–Cl159 formed"}, {"state": "saddle 2", "is": "a saddle", "energy_eV": 1.37, "lengths_Å": {"Ge161–Ge11": 2.77, "H162–Cl159": 1.93, "Ge161–H162": 1.74, "Ge11–Cl159": 3.29}, "angles_deg": {"H162–Ge161–Ge11": 39, "Cl159–Ge11–Ge161": 66, "Ge161–H162–Cl159": 132, "Ge11–Cl159–H162": 27}, "imaginary_wavenumber_per_cm": 454, "stiff_vibrations_per_cm": [1342, 2167, 2197, 2211], "bonded_neighbours_Å": {"Ge11": "H162 1.80, Si23 2.38, Si27 2.39, Si12 2.45, Ge161 2.77", "Cl159": "none", "Ge161": "H165 1.51, H164 1.51, H163 1.52, H162 1.74, Ge11 2.77", "H162": "Ge161 1.74, Ge11 1.80"}, "loewdin_charges_e": {"Ge11": 0.08, "Cl159": -0.45, "Ge161": 0.48, "H162": 0.08, "mean of all atoms": 0.04}, "gap_eV": {"r²SCAN+rVV10": 1.82, "HSE06-D3(BJ)": 2.28}, "dipole_e_Å": -0.83}, {"state": "the path's end", "is": "a minimum", "energy_eV": 0.21, "lengths_Å": {"Ge161–Ge11": 2.43, "H162–Cl159": 1.31, "Ge161–H162": 3.53, "Ge11–Cl159": 3.63}, "stiff_vibrations_per_cm": [2142, 2162, 2171, 2553], "bonded_neighbours_Å": {"Ge11": "Si27 2.41, Si23 2.41, Si12 2.45, Ge161 2.43", "Cl159": "H162 1.31", "Ge161": "H165 1.52, H164 1.52, H163 1.52, Ge11 2.43", "H162": "Cl159 1.31"}, "loewdin_charges_e": {"Ge11": -0.07, "Cl159": -0.18, "Ge161": 0.31, "H162": 0.22, "mean of all atoms": 0.04}, "gap_eV": {"r²SCAN+rVV10": 1.85, "HSE06-D3(BJ)": 2.31}, "dipole_e_Å": -0.99}, {"state": "the surface after the step", "is": "a minimum", "lengths_Å": {"Ge161–Ge11": 2.43}, "stiff_vibrations_per_cm": [2155, 2176, 2186], "bonded_neighbours_Å": {"Ge11": "Si27 2.41, Si23 2.41, Si12 2.45, Ge161 2.43", "Ge161": "H164 1.52, H165 1.52, H163 1.52, Ge11 2.43"}, "loewdin_charges_e": {"Ge11": -0.08, "Ge161": 0.32, "mean of all atoms": 0.04}, "gap_eV": {"r²SCAN+rVV10": 1.85, "HSE06-D3(BJ)": 2.31}, "band_edges_from_the_vacuum_eV": {"r²SCAN+rVV10": {"highest_filled": -6.25, "lowest_empty": -4.41}, "HSE06-D3(BJ)": {"highest_filled": -6.58, "lowest_empty": -4.27}}, "dipole_e_Å": -1.02}, {"state": "the leaving gas", "is": "a molecule of HCl", "lengths_Å": {"H162–Cl159": 1.28}, "stiff_vibrations_per_cm": [2974], "bonded_neighbours_Å": {"Cl159": "H162 1.28", "H162": "Cl159 1.28"}, "loewdin_charges_e": {"Cl159": -0.19, "H162": 0.28, "mean of all atoms": 0.05}, "homo_lumo_gap_eV": {"r²SCAN+rVV10": 7.77, "HSE06-D3(BJ)": 8.29}}]}, "structures": {"about": "Positions in Å of the reacting groups and the atoms that hold them, with the vacuum along +z. The slab is periodic in its plane, so two bonded atoms may be printed a cell apart. The minima and saddles are r²SCAN+rVV10's.", "the path's start": "Ge11 8.41 7.69 14.98; Si12 10.87 7.69 14.99; Si23 7.77 5.73 13.76; Si27 7.77 9.65 13.76; Cl159 7.65 7.68 17.01; Ge161 9.10 9.15 20.03; H162 9.85 9.82 18.89; H163 9.59 9.71 21.36; H164 7.61 9.43 19.90; H165 9.33 7.65 20.00", "saddle 1": "Ge11 8.50 7.72 14.83; Si12 10.95 7.70 14.96; Si23 7.68 5.74 13.88; Si27 7.76 9.69 13.73; Cl159 6.12 6.52 15.82; Ge161 8.03 8.04 18.16; H162 8.44 8.19 16.62; H163 9.02 8.94 18.88; H164 6.60 8.53 18.21; H165 8.21 6.57 18.46", "saddle 2": "Ge11 8.50 7.70 14.90; Si12 10.95 7.68 14.96; Si23 7.73 5.71 13.84; Si27 7.77 9.66 13.75; Cl159 5.85 6.06 15.96; Ge161 8.06 7.95 17.62; H162 7.35 7.24 16.20; H163 9.14 9.01 17.58; H164 6.72 8.47 18.07; H165 8.52 6.65 18.27", "the path's end": "Ge11 8.45 7.72 15.14; Si12 10.89 7.69 14.95; Si23 7.80 5.77 13.89; Si27 7.80 9.61 13.79; Cl159 5.87 5.72 16.71; Ge161 8.13 8.02 17.53; H162 4.95 6.62 16.92; H163 9.13 9.10 17.93; H164 6.72 8.48 17.83; H165 8.46 6.71 18.22"}, "notes_on_the_results": {"doubts": ["The products apart lie below the path's end, so the surface or the molecule has rearranged, and the desorption energy is no plain binding energy."]}, "run_times": ["relaxations with the learned potential PET-MAD and D3(BJ) (160 atoms): 21 s on 8 vCPUs (Intel Xeon).", "search for the step's paths with the learned potential PET-MAD and D3(BJ) (165 atoms): 3,129 s on 16 vCPUs (AMD EPYC).", "r²SCAN+rVV10 relaxation in our DFT code, with the learned potential PET-MAD choosing the steps, 3 runs (160 to 165 atoms): 57 to 72 s each on 16 vCPUs (AMD EPYC).", "r²SCAN+rVV10 single point in our DFT code, with a search for lower electronic states, 8 runs (160 to 165 atoms): 97 to 192 s each on 16 vCPUs (AMD EPYC, Intel Xeon).", "r²SCAN+rVV10 relaxation of a molecule in our DFT code, with the learned potential PET-MAD choosing the steps, 2 runs (2 to 5 atoms): 17 to 18 s each on 8 vCPUs (AMD EPYC).", "r²SCAN+rVV10 single point of a molecule in our DFT code, with a search for lower electronic states, 2 runs (2 to 5 atoms): 17 to 19 s each on 8 vCPUs (AMD EPYC).", "r²SCAN+rVV10 search for saddles and their ends in our DFT code, with the learned potential PET-MAD choosing the steps (165 atoms): 1,092 s on 16 vCPUs (AMD EPYC).", "rev-vdW-DF2 single point of a molecule in our DFT code, with a search for lower electronic states, 2 runs (2 to 5 atoms): 11 to 13 s each on 8 vCPUs (AMD EPYC).", "RPBE single point of a molecule in our DFT code, with a search for lower electronic states, 2 runs (2 to 5 atoms): 6 to 8 s each on 8 vCPUs (AMD EPYC).", "HSE06-D3(BJ) single point of a molecule in our DFT code, with a search for lower electronic states, 2 runs (2 to 5 atoms): 14 to 16 s each on 8 vCPUs (AMD EPYC).", "ωB97M-V single point of a molecule in our DFT code, with a search for lower electronic states, 2 runs (2 to 5 atoms): 32 to 36 s each on 8 vCPUs (AMD EPYC).", "rev-vdW-DF2 single point in our DFT code, with a search for lower electronic states (160 atoms): 65 s on 16 vCPUs (AMD EPYC).", "RPBE single point in our DFT code, with a search for lower electronic states (160 atoms): 53 s on 16 vCPUs (AMD EPYC).", "HSE06-D3(BJ) single point in our DFT code, with a search for lower electronic states (160 atoms): 21 s on one H200.", "ωB97M-V single point in our DFT code, with a search for lower electronic states (160 atoms): 74 s on one H200.", "rev-vdW-DF2 single points on 5 structures in our DFT code, with a search for lower electronic states (165 atoms): 383 s on 16 vCPUs (AMD EPYC).", "RPBE single points on 5 structures in our DFT code, with a search for lower electronic states (165 atoms): 272 s on 16 vCPUs (AMD EPYC).", "HSE06-D3(BJ) single points on 5 structures in our DFT code, with a search for lower electronic states (165 atoms): 119 s on one H200.", "ωB97M-V single points on 5 structures in our DFT code, with a search for lower electronic states (165 atoms): 402 s on one H200.", "r²SCAN+rVV10 force constants by finite differences in our DFT code, 6 runs (160 to 165 atoms): 378 to 770 s each on 16 vCPUs (AMD EPYC).", "r²SCAN+rVV10 force constants by finite differences in our DFT code, 2 runs (2 to 5 atoms): 29 to 53 s each on 8 vCPUs (AMD EPYC)."]}